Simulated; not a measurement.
{"material": "amorphous Al₅₅Zr₂₉Si₁₆ oxynitride with 22% N", "family": "amorphous high-κ oxides", "design": {"base": "Al", "second": "Si", "second_percent": 16, "third": "Zr", "third_percent": 29, "fourth": null, "fourth_percent": 0, "nitrogen": 22}, "nominal_atomic_percent": {"Al": 21.53, "N": 13.39, "O": 47.46, "Si": 6.26, "Zr": 11.35}, "method": "One cell of this glass, which learned potentials quenched from the melt and DFT then relaxed. One cell's values scatter about the glass's. Springs kept the hot anions from pairing. So fast a quench leaves more disorder than a real glass has, and the composition may really crystallise or unmix. VASP then calculated the cells in r²SCAN+rVV10 at one k-point, without spin. A cell counts as relaxed if no force is over 0.15 eV/Å. A learned potential proposes how the ions follow a strain or a field, and directions in which it slides are pinned. That can leave one cell's modulus a fifth too high. The moduli are Voigt's averages, an upper bound. Neighbours are counted within 1.32 times the cation's usual distance to its three nearest anions, and their means are over the cations. The mean bond length averages each kind of bond's median. The formation energy is from the elements' crystals and molecules, whose runs had their own cutoff and k-meshes, with no correction. The electrons' responses are plain r²SCAN's. The spectrum is of independent electrons on a finer mesh, with the empty bands raised by HSE06's shift. Tauc's line is fitted where α is 30,000 to 200,000 per cm, and no gap is given where it ends well below the cells' lowest transitions. The index is at 633 nm, from ε∞ in a finite field, with that spectrum's dispersion.", "check_against_measurements": {"summary": "Against measurements on dense films and bulk glasses of oxides and oxynitrides, this method's mean error, and its root-mean-square error in a change, were: density 1% low and 5% (45 cases); Young's modulus 18% low and 21% (29 cases); index 1% high and 3% (34 cases); dielectric constant κ 3% low and 37% (76 cases); Tauc gap 13% low and 23% (31 cases, and 1 with no value). Over amorphous materials of all sorts, they were 1% high and 2% for 50 bond lengths, and 1% high and 13% for 53 coordination numbers. No formation energy or thermal conductivity was compared.", "properties": {"density": {"bar": "met", "least_change_taken_as_resolved": "12%"}, "Young's modulus": {"bar": "missed, with an error in a change of 21% (23% among films), against a bar of 11% and 64% for predicting no change", "least_change_taken_as_resolved": "26%"}, "refractive index": {"bar": "missed, with an error in a change of 4.1% among films, against a bar of 3.5% and 19% for predicting no change", "least_change_taken_as_resolved": "7%"}, "dielectric constant κ": {"bar": "missed, with an error in a change of 37% (45% among films), against a bar of 15% and 90% for predicting no change", "least_change_taken_as_resolved": "57%"}, "Tauc gap": {"bar": "missed, with an error in a change of 23%, against a bar of 9% and 39% for predicting no change", "least_change_taken_as_resolved": "26%"}, "mean bond length": {"bar": "missed, with an error in a change of 2.7% among films, against a bar of 2% and 22% for predicting no change", "least_change_taken_as_resolved": "4%"}, "mean coordination number": {"bar": "missed, with an error in a change of 13% (15% among films), against a bar of 10% and 69% for predicting no change", "least_change_taken_as_resolved": "17%"}}}, "atoms_in_the_cell": {"Al": 21, "N": 13, "O": 46, "Si": 6, "Zr": 11}, "density_g_per_cm3": 3.955, "youngs_modulus_gpa": 154.269, "mean_coordination": 4.974, "mean_bond_length_angstrom": 1.938, "formation_energy_ev_per_atom": -2.84, "static_dielectric_constant": 13.756, "refractive_index": 1.966, "tauc_gap_ev": 4.289, "bulk_modulus_gpa": 107.86, "shear_modulus_gpa": 61.139, "electronic_dielectric_constant": 3.746, "hse06_gap_between_levels_at_gamma_ev": 4.299, "failures": [], "structure_from_the_learned_potential": {"cubic_cell_side_angstrom": 10.423, "positions_angstrom": {"Al": [[7.815, 1.351, 7.519], [8.94, 7.628, 3.63], [7.015, 9.43, 8.884], [1.026, 9.344, 2.691], [1.827, 3.655, 0.894], [1.863, 7.523, 6.238], [9.782, 9.059, 5.959], [3.347, 4.803, 5.973], [0.061, 0.769, 7.79], [9.309, 0.045, 0.407], [1.334, 6.645, 1.716], [6.799, 7.189, 6.477], [8.534, 6.31, 8.286], [4.658, 2.675, 4.78], [9.524, 5.063, 3.116], [9.885, 5.616, 5.762], [6.175, 5.34, 10.064], [9.373, 2.691, 1.921], [4.295, 9.432, 0.419], [6.833, 9.779, 5.49], [2.927, 2.68, 8.364]], "N": [[9.919, 9.278, 3.999], [2.594, 5.312, 1.379], [6.464, 10.388, 7.186], [10.008, 1.582, 3.189], [2.67, 2.646, 2.162], [3.127, 3.775, 4.472], [2.344, 7.213, 7.987], [8.135, 5.353, 9.814], [8.211, 4.015, 2.423], [4.464, 0.746, 0.934], [4.963, 8.728, 1.99], [4.204, 1.4, 5.98], [9.912, 6.674, 2.208]], "O": [[2.91, 6.392, 5.288], [7.078, 1.147, 9.295], [2.539, 8.891, 5.25], [4.649, 1.296, 3.425], [5.477, 9.355, 4.413], [7.298, 7.734, 8.104], [9.642, 5.164, 7.447], [2.085, 7.87, 2.774], [3.806, 9.823, 7.505], [9.366, 2.047, 0.295], [0.173, 9.302, 1.112], [3.196, 3.374, 9.976], [8.086, 9.183, 10.287], [6.66, 1.962, 1.67], [10.304, 10.369, 9.326], [7.579, 0.429, 4.291], [4.581, 6.164, 9.391], [5.433, 9.059, 9.546], [5.693, 4.143, 1.041], [7.101, 2.766, 6.755], [0.188, 4.519, 4.567], [6.531, 6.716, 0.787], [7.435, 7.933, 2.721], [8.277, 0.018, 1.994], [1.124, 1.547, 5.353], [2.718, 4.296, 7.562], [5.034, 4.168, 6.177], [0.824, 9.508, 7.081], [5.7, 3.601, 3.573], [1.279, 6.904, 10.399], [5.068, 6.418, 3.139], [7.908, 8.324, 5.584], [7.127, 5.52, 6.967], [1.751, 1.464, 7.885], [9.383, 2.213, 7.991], [9.042, 0.117, 6.767], [2.403, 0.047, 2.826], [5.111, 7.521, 6.359], [5.992, 3.969, 8.81], [4.498, 1.685, 8.504], [2.898, 8.954, 9.971], [0.331, 3.862, 2.036], [0.86, 4.15, 9.818], [8.697, 6.075, 4.5], [9.659, 7.47, 9.102], [0.12, 7.305, 5.931]], "Si": [[6.687, 3.482, 2.287], [9.037, 0.277, 3.453], [3.446, 1.177, 2.265], [4.888, 0.622, 7.287], [5.995, 7.395, 2.151], [6.317, 4.087, 7.179]], "Zr": [[5.581, 2.177, 10.206], [4.277, 7.934, 8.211], [2.424, 0.348, 6.112], [8.698, 7.232, 0.502], [9.465, 3.696, 9.312], [2.56, 5.56, 9.419], [1.042, 8.617, 9.293], [6.133, 0.046, 2.594], [3.893, 8.058, 4.016], [3.894, 4.554, 2.721], [1.196, 2.833, 3.869]]}}, "structure_relaxed_by_dft": {"cubic_cell_side_angstrom": 10.37, "positions_angstrom": {"Al": [[7.768, 1.343, 7.474], [8.874, 7.598, 3.654], [6.985, 9.385, 8.83], [1.024, 9.298, 2.693], [1.831, 3.621, 0.892], [1.836, 7.478, 6.195], [9.724, 9.009, 5.93], [3.314, 4.787, 5.947], [0.056, 0.776, 7.728], [9.254, 0.058, 0.398], [1.331, 6.605, 1.708], [6.76, 7.139, 6.4], [8.485, 6.286, 8.242], [4.654, 2.673, 4.773], [9.482, 5.044, 3.099], [9.813, 5.569, 5.741], [6.144, 5.309, 10.012], [9.332, 2.687, 1.898], [4.266, 9.378, 0.407], [6.8, 9.741, 5.457], [2.916, 2.65, 8.329]], "N": [[9.879, 9.235, 3.987], [2.601, 5.286, 1.361], [6.419, 10.323, 7.15], [9.974, 1.573, 3.153], [2.651, 2.62, 2.162], [3.115, 3.75, 4.453], [2.331, 7.164, 7.934], [8.091, 5.324, 9.77], [8.18, 4.01, 2.39], [4.439, 0.734, 0.94], [4.923, 8.668, 1.972], [4.167, 1.407, 5.957], [9.861, 6.66, 2.218]], "O": [[2.863, 6.351, 5.231], [7.053, 1.148, 9.246], [2.502, 8.838, 5.22], [4.656, 1.312, 3.42], [5.452, 9.322, 4.383], [7.258, 7.7, 8.025], [9.6, 5.118, 7.426], [2.081, 7.826, 2.758], [3.766, 9.759, 7.446], [9.325, 2.037, 0.28], [0.186, 9.284, 1.111], [3.222, 3.341, 9.936], [8.038, 9.131, 10.238], [6.631, 1.959, 1.661], [10.231, 10.319, 9.261], [7.545, 0.452, 4.273], [4.58, 6.124, 9.332], [5.408, 9.011, 9.491], [5.646, 4.132, 1.046], [7.046, 2.735, 6.673], [0.194, 4.507, 4.548], [6.507, 6.675, 0.783], [7.393, 7.911, 2.713], [8.231, 0.013, 1.985], [1.057, 1.552, 5.363], [2.689, 4.255, 7.525], [4.999, 4.176, 6.156], [0.812, 9.452, 7.04], [5.697, 3.599, 3.584], [1.259, 6.86, 10.347], [5.061, 6.373, 3.138], [7.871, 8.28, 5.516], [7.11, 5.488, 6.933], [1.743, 1.44, 7.863], [9.333, 2.212, 7.919], [8.976, 0.106, 6.729], [2.42, 0.034, 2.891], [5.07, 7.466, 6.273], [5.981, 3.932, 8.765], [4.474, 1.653, 8.476], [2.88, 8.899, 9.907], [0.339, 3.862, 2.031], [0.88, 4.109, 9.766], [8.619, 6.025, 4.487], [9.609, 7.431, 9.048], [0.09, 7.258, 5.907]], "Si": [[6.66, 3.474, 2.284], [8.999, 0.281, 3.438], [3.443, 1.166, 2.275], [4.853, 0.608, 7.248], [5.963, 7.357, 2.139], [6.29, 4.061, 7.135]], "Zr": [[5.537, 2.176, 10.166], [4.261, 7.885, 8.151], [2.394, 0.349, 6.062], [8.658, 7.199, 0.524], [9.42, 3.685, 9.247], [2.552, 5.525, 9.376], [1.026, 8.572, 9.229], [6.113, 0.037, 2.577], [3.868, 8.019, 4.0], [3.883, 4.545, 2.716], [1.193, 2.823, 3.86]]}}, "run_times": ["melt and quench on the learned potential PET-MAD-S 1.6 (with VASP's single points, to correct its pressure), 6 runs (97 atoms): 2,854 to 3,010 s each on 4 vCPUs (Intel Xeon).", "r²SCAN+rVV10 relaxation in VASP, 6 runs (97 atoms): 163 to 582 s each on 16 vCPUs (AMD EPYC, Intel Xeon).", "r²SCAN response to a field in VASP, 4 runs (97 atoms): 814 to 1,372 s each on 16 vCPUs (AMD EPYC, Intel Xeon).", "r²SCAN+rVV10 force constants in VASP, 4 runs (97 atoms): 406 to 808 s each on 16 vCPUs (AMD EPYC).", "r²SCAN+rVV10 elastic constants in VASP, 6 runs (97 atoms): 509 to 1,161 s each on 16 vCPUs (AMD EPYC, Intel Xeon).", "HSE06 levels in VASP, 4 runs (97 atoms): 140 to 175 s each on 16 vCPUs (AMD EPYC, Intel Xeon).", "r²SCAN optical spectrum in VASP, 4 runs (97 atoms): 318 to 655 s each on 16 vCPUs (AMD EPYC, Intel Xeon)."]}